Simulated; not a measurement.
{"material": "amorphous Nb₀.₇Ga₀.₃O₂.₂ on GaN", "family": "amorphous insulators on GaN and silicon carbide", "design": {"channel": "GaN", "host": "Nb", "guest": "Ga", "share": 0.3, "nitrogen": 0}, "what": "one cell of amorphous Nb₀.₇Ga₀.₃O₂.₂", "formula": "Ga9Nb21O66", "method": "Quenched from the melt with the learned potential PET-MAD, which also gave the vibrations, and relaxed with its cell in r²SCAN (our DFT code). The gap with vibrations is from one snapshot, so its difference from the gap at rest is noisy. A gap is at Γ. It passes over one filled level for every 20 anions, and up to as many empty ones that are spread over fewer than ten atoms. Our DFT code is version 0.2.0, and VASP is version 6.6.1, in our patched build r10. PET-MAD gives forces in two ways, as the gradient of its energy and by a quicker direct prediction, which needn't agree with it. This cell was quenched with the gradient, and the glasses in the method's own check against measurements with the direct forces. The optical permittivity is from r²SCAN in VASP.", "check_against_measurements": {"summary": "Barriers for holes were compared with 18 photoemission values from three groups, mostly of simple oxides on GaN. A change of insulator within one group's values was 0.63 eV off, against 1.03 eV for predicting no change, but among the metal oxides alone it was hardly better than predicting no change. Barriers for electrons failed the same check (1.6 eV off, no better than no change), and oxynitrides, the interface's own dipole and the other properties are unchecked.", "properties": {"barrier for holes": {"bar": "missed, with an error in a change of 0.63 eV, where 0.5 was allowed and predicting no change gives 1.03", "least_change_taken_as_resolved": "0.65 eV"}}, "failed": {"barrier for electrons": "an error in a change of 1.63 eV, against a bar of 0.50 and 1.60 for predicting no change"}}, "known_limit": "Against 12 measured cases on GaN and SiC, ten of this method's conduction edges were within about 0.8 eV, as often high as low. MgO's was about 3 eV too low, and that of an oxide of Al and Ti 1.5 eV too high. So a change in the barrier for electrons between insulators was no better than predicting none.", "caveats": ["By our own rule, a cell is partly crystallised if its cations' strongest Bragg peak is over half a perfect crystal's. Glassy ones have 0.15 to 0.4 of it, and some lie between.", "The hybrid's gaps of these glasses can miss those of real films by about 2 eV either way. Silica's is 9.9 eV against a measured 8.9 (Afanas'ev and Stesmans, 2000), and MgO's barriers on GaN are 2.3 eV for holes and 0.1 for electrons, against a measured 1.2 and 2.8 (Supardan and colleagues, 2019)."], "quench_ps": 13.8, "partly_crystallised": false, "density_g_cm3": 3.973, "optical_permittivity_zz": 3.782, "gap_ev": {"r2scan": 3.642, "hse06": 4.706, "dielectric_dependent_pbe0": 5.607, "dielectric_dependent_pbe0_with_vibrations": 5.357}, "cations": {"Ga": {"anions_around": 4.222, "median_bond_angstrom": 1.851}, "Nb": {"anions_around": 5.048, "median_bond_angstrom": 1.899}}, "largest_force_left_ev_angstrom": 0.038, "structure_from_learned_potential": {"lattice_angstrom": [[11.537, 0.0, 0.0], [0.0, 11.537, 0.0], [0.0, 0.0, 11.537]], "sites_fractional": [["Nb", 0.4203, 0.2046, 0.3366], ["O", 0.1205, 0.2864, 0.8456], ["Nb", 0.9251, 0.6307, 0.808], ["O", 0.341, 0.8608, 0.4321], ["O", 0.6191, 0.6454, 0.9947], ["O", 0.7452, 0.5968, 0.4447], ["Nb", 0.4579, 0.889, 0.3298], ["Ga", 0.4776, 0.5893, 0.6425], ["Nb", 0.2253, 0.0358, 0.1591], ["Nb", 0.8144, 0.647, 0.3118], ["Nb", 0.9338, 0.816, 0.5365], ["Nb", 0.2996, 0.8116, 0.9438], ["Nb", 0.0814, 0.5624, 0.365], ["O", 0.8042, 0.0456, 0.3616], ["O", 0.6223, 0.9213, 0.1934], ["O", 0.0204, 0.8466, 0.6637], ["O", 0.904, 0.2464, 0.5669], ["O", 0.9637, 0.4642, 0.5026], ["Ga", 0.2169, 0.5285, 0.7649], ["O", 0.7219, 0.9855, 0.7257], ["O", 0.9315, 0.5452, 0.2715], ["O", 0.0164, 0.1943, 0.3632], ["O", 0.7378, 0.0145, 0.9831], ["O", 0.4775, 0.5087, 0.1306], ["O", 0.0661, 0.5698, 0.7484], ["O", 0.2707, 0.8658, 0.6435], ["Nb", 0.3034, 0.7389, 0.5471], ["O", 0.4625, 0.7102, 0.5419], ["O", 0.243, 0.7121, 0.0596], ["Nb", 0.534, 0.3493, 0.092], ["O", 0.6249, 0.4099, 0.9579], ["O", 0.816, 0.5142, 0.8343], ["O", 0.8918, 0.096, 0.1649], ["O", 0.2801, 0.3899, 0.7097], ["O", 0.7319, 0.421, 0.6255], ["Nb", 0.5766, 0.9346, 0.0327], ["O", 0.5879, 0.5884, 0.7551], ["O", 0.6716, 0.1507, 0.5624], ["O", 0.4843, 0.7407, 0.2728], ["O", 0.6023, 0.9048, 0.4319], ["Nb", 0.8019, 0.1511, 0.0484], ["O", 0.6789, 0.2356, 0.1001], ["O", 0.4932, 0.9862, 0.6284], ["O", 0.9669, 0.6913, 0.4297], ["Ga", 0.8292, 0.5287, 0.5623], ["O", 0.8729, 0.6586, 0.646], ["O", 0.1678, 0.8216, 0.8549], ["Ga", 0.1874, 0.2054, 0.7295], ["O", 0.3889, 0.9488, 0.8493], ["O", 0.9988, 0.9415, 0.4421], ["Nb", 0.1429, 0.5777, 0.0451], ["O", 0.1402, 0.2542, 0.5859], ["O", 0.1463, 0.5905, 0.2232], ["O", 0.9087, 0.2585, 0.9836], ["O", 0.416, 0.2898, 0.0274], ["O", 0.3984, 0.2435, 0.4925], ["O", 0.494, 0.0686, 0.3396], ["Nb", 0.4116, 0.3297, 0.6384], ["O", 0.0998, 0.4118, 0.079], ["O", 0.1438, 0.1619, 0.0694], ["O", 0.789, 0.881, 0.5429], ["O", 0.011, 0.6227, 0.9732], ["Nb", 0.3483, 0.998, 0.7111], ["O", 0.863, 0.7703, 0.8527], ["Nb", 0.0709, 0.2797, 0.9962], ["Nb", 0.0302, 0.3078, 0.4876], ["O", 0.1327, 0.4111, 0.387], ["O", 0.248, 0.9578, 0.0236], ["Ga", 0.7179, 0.9201, 0.3202], ["O", 0.313, 0.6192, 0.6736], ["O", 0.7471, 0.2735, 0.7932], ["Ga", 0.0652, 0.9338, 0.7949], ["O", 0.4699, 0.8055, 0.0554], ["Ga", 0.7633, 0.2615, 0.6318], ["Ga", 0.5651, 0.7114, 0.8614], ["O", 0.6344, 0.8537, 0.8848], ["O", 0.4948, 0.0585, 0.0265], ["Nb", 0.6768, 0.4178, 0.8078], ["O", 0.193, 0.6536, 0.4596], ["O", 0.6859, 0.6239, 0.2107], ["O", 0.3489, 0.9461, 0.222], ["O", 0.0902, 0.9847, 0.229], ["O", 0.1734, 0.0452, 0.7456], ["O", 0.2866, 0.1686, 0.255], ["Nb", 0.544, 0.6547, 0.1344], ["O", 0.2336, 0.5259, 0.9229], ["O", 0.9404, 0.9968, 0.8624], ["O", 0.8258, 0.8089, 0.2931], ["Nb", 0.961, 0.0492, 0.3239], ["Nb", 0.6541, 0.9935, 0.5855], ["Ga", 0.7988, 0.9197, 0.8538], ["O", 0.5138, 0.3097, 0.2574], ["O", 0.5326, 0.3433, 0.7421], ["O", 0.3468, 0.1696, 0.7088], ["O", 0.4582, 0.459, 0.5563], ["O", 0.4052, 0.7229, 0.8565]]}, "structure_after_r2scan": {"lattice_angstrom": [[11.253, 0.182, 0.038], [0.182, 11.432, -0.166], [0.038, -0.166, 11.813]], "sites_fractional": [["Nb", 0.4155, 0.2087, 0.3309], ["O", 0.1211, 0.2875, 0.8497], ["Nb", 0.9306, 0.6356, 0.8072], ["O", 0.3389, 0.8579, 0.4395], ["O", 0.6291, 0.6483, 0.9947], ["O", 0.7446, 0.603, 0.4472], ["Nb", 0.4517, 0.8889, 0.3338], ["Ga", 0.491, 0.5805, 0.6398], ["Nb", 0.2174, 0.0366, 0.162], ["Nb", 0.8148, 0.6455, 0.3153], ["Nb", 0.9368, 0.8142, 0.5398], ["Nb", 0.2949, 0.8135, 0.9464], ["Nb", 0.0897, 0.557, 0.3612], ["O", 0.798, 0.0473, 0.3685], ["O", 0.6254, 0.9154, 0.1888], ["O", 0.017, 0.8588, 0.6658], ["O", 0.8964, 0.2455, 0.545], ["O", 0.9682, 0.4644, 0.5036], ["Ga", 0.23, 0.5302, 0.7675], ["O", 0.7209, 0.9884, 0.7231], ["O", 0.9346, 0.5375, 0.2756], ["O", 0.025, 0.1832, 0.3623], ["O", 0.7272, 0.0165, 0.9849], ["O", 0.475, 0.5165, 0.1208], ["O", 0.0763, 0.5756, 0.7478], ["O", 0.2725, 0.8577, 0.649], ["Nb", 0.3113, 0.7314, 0.5473], ["O", 0.4744, 0.6999, 0.54], ["O", 0.2344, 0.7193, 0.0602], ["Nb", 0.5301, 0.3517, 0.0859], ["O", 0.6286, 0.4057, 0.955], ["O", 0.8229, 0.5186, 0.8316], ["O", 0.8824, 0.0891, 0.1724], ["O", 0.2853, 0.3842, 0.7107], ["O", 0.7305, 0.4293, 0.6244], ["Nb", 0.57, 0.9376, 0.0372], ["O", 0.593, 0.5852, 0.7586], ["O", 0.6568, 0.1557, 0.5678], ["O", 0.484, 0.7418, 0.2701], ["O", 0.5981, 0.9083, 0.429], ["Nb", 0.8036, 0.1463, 0.0527], ["O", 0.6758, 0.2352, 0.1007], ["O", 0.4924, 0.9746, 0.6308], ["O", 0.9716, 0.6884, 0.4299], ["Ga", 0.8296, 0.5342, 0.5625], ["O", 0.8777, 0.6633, 0.6464], ["O", 0.161, 0.8302, 0.8588], ["Ga", 0.1922, 0.2148, 0.7284], ["O", 0.389, 0.9463, 0.8523], ["O", 0.9989, 0.9364, 0.444], ["Nb", 0.1451, 0.5791, 0.0436], ["O", 0.1358, 0.2551, 0.589], ["O", 0.1521, 0.5892, 0.2236], ["O", 0.9039, 0.261, 0.9927], ["O", 0.4115, 0.2969, 0.0172], ["O", 0.3971, 0.2415, 0.4868], ["O", 0.492, 0.069, 0.3277], ["Nb", 0.421, 0.3196, 0.6351], ["O", 0.0998, 0.416, 0.0771], ["O", 0.1357, 0.1625, 0.0729], ["O", 0.7857, 0.8772, 0.54], ["O", 0.0124, 0.6241, 0.969], ["Nb", 0.3449, 0.9913, 0.7168], ["O", 0.8674, 0.7795, 0.8501], ["Nb", 0.0689, 0.2821, 0.9965], ["Nb", 0.0327, 0.3062, 0.4832], ["O", 0.138, 0.4011, 0.3798], ["O", 0.2519, 0.9622, 0.0271], ["Ga", 0.7142, 0.9232, 0.3177], ["O", 0.3234, 0.6156, 0.673], ["O", 0.7638, 0.2776, 0.7805], ["Ga", 0.0585, 0.9448, 0.7978], ["O", 0.4652, 0.8066, 0.0564], ["Ga", 0.7593, 0.2668, 0.6221], ["Ga", 0.5667, 0.7102, 0.8653], ["O", 0.6289, 0.8561, 0.8844], ["O", 0.4804, 0.0618, 0.0459], ["Nb", 0.684, 0.4191, 0.8093], ["O", 0.2027, 0.6444, 0.4606], ["O", 0.6891, 0.6186, 0.2111], ["O", 0.3373, 0.943, 0.2309], ["O", 0.0827, 0.975, 0.2245], ["O", 0.1712, 0.0518, 0.7491], ["O", 0.2773, 0.1697, 0.2566], ["Nb", 0.5485, 0.6582, 0.1308], ["O", 0.24, 0.5269, 0.923], ["O", 0.9304, 0.0095, 0.8706], ["O", 0.8275, 0.8074, 0.2941], ["Nb", 0.9591, 0.0418, 0.3285], ["Nb", 0.6517, 0.9948, 0.5863], ["Ga", 0.7892, 0.9259, 0.854], ["O", 0.4996, 0.3139, 0.2465], ["O", 0.5417, 0.3409, 0.7385], ["O", 0.3523, 0.1641, 0.7027], ["O", 0.4661, 0.4484, 0.5563], ["O", 0.4026, 0.7157, 0.8628]]}, "run_times": ["r²SCAN and HSE06 on the channel's crystal in our DFT code (4 atoms): 11 s on 16 vCPUs (Intel Xeon).", "melt and quench of the insulator on the channel with PET-MAD, 10 runs (286 atoms): 802 to 1,728 s each on 16 vCPUs (AMD EPYC, Intel Xeon).", "r²SCAN relaxation of the stack in our DFT code, 10 runs (376 atoms): 570 to 1,506 s each on 16 vCPUs (Intel Xeon).", "melt, quench and vibrations of the glass with PET-MAD, on its energy's gradient, 6 runs (96 atoms): 2,752 to 3,851 s each on 4 vCPUs (AMD EPYC).", "r²SCAN relaxation of the glass in our DFT code, 6 runs (96 atoms): 265 to 511 s each on 16 vCPUs (AMD EPYC, Intel Xeon).", "levels of the glass in our DFT code, once with HSE06 and twice with dielectric-dependent PBE0, 6 runs (96 atoms): 219 to 390 s each on 16 vCPUs (AMD EPYC, Intel Xeon)."]}